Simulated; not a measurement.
{"formula": "Ir2CuGa", "space_group": "Fm-3m", "property": "relaxed structure and formation energy", "method": {"name": "r²SCAN", "program": "our DFT code", "known_error": "On alloys and other crystals with few anions or none in our tests, it missed measured formation enthalpies by 0.05 eV per atom and volumes by 1.5% on average. Its competing phases and elements may have used any of our builds. Put on one zero, their energies agreed within 0.13 meV per atom in nine of ten, but about one magnetic run in fifty ended in another state."}, "notes": ["A learned potential took the relaxation's first steps, and DFT finished it. No distortion of lower symmetry was looked for, except any that an order of spins or orbitals brings, so the crystal may be unstable against one.", "The values with spin–orbit coupling rest on a further run, with no atom moved. All the others leave it out. In our tests on six compounds, our DFT code and VASP differed by 0.01 eV per atom on average in the coupling's effect on the formation energy.", "The hull is built from a list of measured and predicted phases of these elements, in the same method. Most of those were relaxed by a learned potential and then loosely by DFT, which in a few left the potential's cell as it was.", "In our tests the cohesive energies of 22 transition metals missed by 0.4 eV per atom on average, and a compound carries its elements' errors in proportion.", "The states at the Fermi level are averaged over about 0.1 eV.", "The formation energy is relative to fcc Ir, fcc Cu and α-Ga.", "Our list of phases has no other structure of this formula, so none was compared."], "values": {"formation_energy_eV_per_atom": -0.163, "energy_above_hull_meV_per_atom": 75, "cohesive_energy_eV_per_atom": 5.41, "band_gap_eV": 0.0, "states_at_fermi_level_per_eV_per_atom": 0.9, "unenhanced_sommerfeld_coefficient_mJ_per_K2_per_mol_of_atoms": 2.13, "density_g_per_cm3": 16.14, "volume_Å3_per_atom": 13.32, "magnetic_order": "none", "formation_energy_with_spin_orbit_eV_per_atom": -0.146, "band_gap_with_spin_orbit_eV": 0.0, "states_at_fermi_level_with_spin_orbit_per_eV_per_atom": 1.0, "dimensions_of_bonding": 3, "is_polar": false, "nearest_neighbours_Å": {"Ir–Cu": 2.59, "Ir–Ga": 2.59}, "neighbours": {"Ir": "4 Ga at 2.59 Å, 4 Cu at 2.59 Å and 6 Ir at 2.99 Å", "Cu": "8 Ir at 2.59 Å and 6 Ga at 2.99 Å", "Ga": "8 Ir at 2.59 Å and 6 Cu at 2.99 Å"}, "lowest_mixture_of_other_formulas": [{"formula": "Ir6CuGa5", "space_group": "Cmmm", "share_of_atoms": 0.6, "formation_energy_eV_per_atom": -0.396, "structure_is_by_analogy": true}, {"formula": "Cu", "share_of_atoms": 0.2}, {"formula": "Ir", "share_of_atoms": 0.2}], "energy_above_that_mixture_meV_per_atom": 75}, "structure": {"cell": {"a": 5.973}, "sites": [["Ir", "8c", 0.25, 0.25, 0.25], ["Cu", "4a", 0, 0, 0], ["Ga", "4b", 0.5, 0.5, 0.5]], "relaxed_in": "r²SCAN", "before_relaxation": {"source": "a calculated one from the Alexandria database", "space_group": "Fm-3m", "cell": {"a": 6.036}, "sites": [["Ir", "8c", 0.25, 0.25, 0.25], ["Cu", "4a", 0, 0, 0], ["Ga", "4b", 0.5, 0.5, 0.5]]}}, "notes_on_the_results": {"notes": ["The relaxed crystal is itself among the listed phases, one built by analogy with a form of Rh₂CuGa.", "No lower state came from starting with parallel or opposed spins."]}, "run_times": {"relaxation_and_ground_state": ["The learned potential PET-MAD, first guess at the structure, which DFT may not use (4 atoms): 13 s on 4 vCPUs (AMD EPYC).", "Our DFT code, r²SCAN single point, 11 runs: from 5 s (4 atoms, 6×6×6 k-mesh, spin-polarised) to 19 s (8 atoms, 432 k-points, spin-polarised, light settings) on 4 vCPUs (AMD EPYC), summing to 1.8 min.", "Our DFT code, r²SCAN relaxation, 2 runs (4 atoms, 4 steps): 8 s (9×9×9 k-mesh) and 12 s (16×16×16 k-mesh) on 4 vCPUs (AMD EPYC).", "Our DFT code, r²SCAN single point with band energies (4 atoms, 9×9×9 k-mesh, bands at 145 k-points): 8 s on 4 vCPUs (AMD EPYC).", "Our DFT code, r²SCAN single point with density of states (4 atoms, 14×14×14 k-mesh): 11 s on 4 vCPUs (AMD EPYC).", "Our DFT code, r²SCAN+SOC single point with density of states (4 atoms, 14×14×14 k-mesh): 7 s on 16 vCPUs (AMD EPYC).", "Together these used 12 vCPU-minutes."]}}